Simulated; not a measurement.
{"formula": "Ni6IrZn3", "space_group": "P2_1/m", "property": "Mössbauer parameters", "of": {"nucleus": "193Ir"}, "method": {"name": "r²SCAN", "program": "dft", "known_error": "These runs use the DFT code's usual PAW data, as the ground state did."}, "notes": ["The hyperfine field rests on the calculated magnetic order, leaves out its orbital and dipolar parts, which can be as large, and isn't given as a value. It has hardly been tested at this nucleus, and may be several times off.", "Spin–orbit coupling is left out, which can move the gradients at and beside Ir. In our tests it moved some heavy elements' by next to nothing, and Bi's in Bi₂Se₃ by over half.", "The gradients are those of the magnetic state, whose order, uneven filling of the orbitals or slight distortion can give a site a gradient or an asymmetry that the structure's symmetry forbids."], "caution": "The crystal's structure or ground state is in some doubt; see the notes after the results.", "structure": {"cell": {"a": 7.842, "b": 3.658, "c": 8.043, "beta": 92.17}, "sites": [["Ni", "2e", 0.0494, 0.25, 0.4009], ["Ni", "2e", 0.1512, 0.25, 0.7008], ["Ni", "2e", 0.2546, 0.25, 0.0022], ["Ni", "2e", 0.4491, 0.25, 0.602], ["Ni", "2e", 0.6504, 0.25, 0.1983], ["Ni", "2e", 0.8478, 0.25, 0.7936], ["Ir", "2e", 0.9488, 0.25, 0.1031], ["Zn", "2e", 0.3519, 0.25, 0.3052], ["Zn", "2e", 0.5489, 0.25, 0.8979], ["Zn", "2e", 0.7515, 0.25, 0.4918]], "relaxed_in": "r²SCAN", "starting_structure": "a calculated one from the Alexandria database"}, "values": {"sites": {"Ir": {"isomer_shift_mm_per_s": 0.88, "quadrupole_splitting_mm_per_s": -0.62, "Vzz_1e21_V_per_m2": -3.86, "asymmetry": 0.45, "Vzz_axis": "at 25° to its shortest bond (to Ni)", "contact_hyperfine_field_T": null}}}, "ground_state": {"method": "r²SCAN", "program": "dft", "energy_above_hull_meV_per_atom": 22, "magnetic_order": "antiferromagnetic", "kind_of_order_is_decided_in_this_method": false}, "notes_on_the_results": {"notes": ["The parameters are for atoms at rest. Velocities are for the γ ray of 73 keV. The splitting has the sign of eQVzz, for the ground level's tabulated quadrupole moment Q of +751 mb (Stone, IAEA, INDC(NDS)-0833, 2021).", "At Ir the calculation gives a contact hyperfine field of size 27.0 T.", "By Löwdin's projections in the DFT code, Ir's d orbitals hold 8.02 electrons, and dxy + dx²−y² − (dxz + dyz)/2 − dz² is −0.10, with z along the axis of Vzz. These counts move charge from anions to cations, so they compare only between sites with like neighbours, and to about 0.03 electron. A positive imbalance makes Vzz more positive, but uneven p orbitals, which aren't counted, often outweigh it.", "The isomer shift is against Ir metal, from the density at the nucleus by a straight line that is fitted to the measured shifts of 7 sites. So few sites make the known error itself unsure, and five of them are complex ions, which we calculated in salts of our own choice.", "The remaining notes are on the crystal's structure and ground state.", "The magnetic order is undecided, since the lowest states are too close to rank with confidence. DFT often gives a metal weak moments that the real one lacks, so this one's may not be real."]}, "run_times": {"this_property": ["r²SCAN single point with electric field gradients (40 atoms, 224 k-points, spin-polarised): 11 min on 16 vCPUs (Intel Xeon).", "r²SCAN single point with electric field gradients on a coarser k-mesh as a check (40 atoms, 120 k-points, spin-polarised): 2.9 min on 16 vCPUs (Intel Xeon).", "r²SCAN single point (40 atoms, 210 k-points, spin-polarised): 14 min on 16 vCPUs (AMD EPYC).", "Together these used 7.6 vCPU-hours."]}}